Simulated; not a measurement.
{"formula": "Sr2ZnMoO6", "space_group": "I4/m", "property": "infrared spectrum", "method": {"name": "r²SCAN, from the harmonic vibrations at Γ and the Born charges", "program": "dft", "known_error": "In our tests of r²SCAN on 200 measured infrared and Raman lines of 41 crystals, half of the frequencies were within 1.6% and nine in ten within 7%, soft ones worst, but no intensity was compared with a measurement."}, "notes": ["By symmetry, the optical modes are 3Ag + 3Bg + 3Eg, seen in Raman spectra alone; 4Au + 5Eu, seen in infrared spectra alone; and Bu, seen in neither.", "The lines are at their harmonic, transverse frequencies. Stability away from Γ wasn't calculated. Intensities are areas, averaged over directions and for a mole of the formula as it's written. A relative one has the largest as 100, and is null where symmetry forbids the line. Brackets give the direction of the field that is absorbed. Only the main shares of the kinetic energy are given. A line with no motion named may still stretch bonds.", "The remaining notes are on the crystal's structure and ground state.", "The gap in r²SCAN is typically 20 to 30% too narrow, by our tests."], "caution": "Some of these results are doubtful; see the notes after them.", "values": {"infrared_active_lines": 9, "strongest_line_cm-1": 598, "its_intensity_km_per_mol": 2930, "total_intensity_km_per_mol": 11699, "highest_polar_longitudinal_frequency_cm-1": 751, "lines": [{"frequency_cm-1": 27, "symmetry": "Eg", "relative_intensity": null, "raman_active": true, "kinetic_energy": "O 92%"}, {"frequency_cm-1": 131, "symmetry": "Eu (⊥ c)", "relative_intensity": 40, "raman_active": false, "kinetic_energy": "Sr 56%, O 30%"}, {"frequency_cm-1": 139, "symmetry": "Eg", "relative_intensity": null, "raman_active": true, "kinetic_energy": "Sr 92%"}, {"frequency_cm-1": 145, "symmetry": "Bg", "relative_intensity": null, "raman_active": true, "kinetic_energy": "Sr 100%"}, {"frequency_cm-1": 159, "symmetry": "Au (∥ c)", "relative_intensity": 0, "raman_active": false, "kinetic_energy": "Sr 51%, Zn 38%"}, {"frequency_cm-1": 172, "symmetry": "Eu (⊥ c)", "relative_intensity": 62, "raman_active": false, "kinetic_energy": "Zn 67%, O 29%"}, {"frequency_cm-1": 178, "symmetry": "Au (∥ c)", "relative_intensity": 52, "raman_active": false, "kinetic_energy": "O 47%, Zn 39%"}, {"frequency_cm-1": 185, "symmetry": "Ag", "relative_intensity": null, "raman_active": true, "kinetic_energy": "O 100%"}, {"frequency_cm-1": 236, "symmetry": "Eu (⊥ c)", "relative_intensity": 2, "raman_active": false, "kinetic_energy": "O 94%"}, {"frequency_cm-1": 256, "symmetry": "Bu", "relative_intensity": null, "raman_active": false, "kinetic_energy": "O 100%"}, {"frequency_cm-1": 325, "symmetry": "Au (∥ c)", "relative_intensity": 37, "raman_active": false, "kinetic_energy": "Mo 58%, O 33%"}, {"frequency_cm-1": 328, "symmetry": "Eu (⊥ c)", "relative_intensity": 61, "raman_active": false, "kinetic_energy": "Mo 59%, O 31%"}, {"frequency_cm-1": 438, "symmetry": "Eg", "relative_intensity": null, "raman_active": true, "kinetic_energy": "O 100%"}, {"frequency_cm-1": 441, "symmetry": "Bg", "relative_intensity": null, "raman_active": true, "kinetic_energy": "O 100%"}, {"frequency_cm-1": 526, "symmetry": "Ag", "relative_intensity": null, "raman_active": true, "kinetic_energy": "O 100%", "motion": "stretches Mo–O"}, {"frequency_cm-1": 529, "symmetry": "Bg", "relative_intensity": null, "raman_active": true, "kinetic_energy": "O 100%", "motion": "stretches Mo–O"}, {"frequency_cm-1": 598, "symmetry": "Eu (⊥ c)", "relative_intensity": 100, "raman_active": false, "kinetic_energy": "O 94%", "motion": "stretches Mo–O"}, {"frequency_cm-1": 599, "symmetry": "Au (∥ c)", "relative_intensity": 44, "raman_active": false, "kinetic_energy": "O 95%", "motion": "stretches Mo–O"}, {"frequency_cm-1": 813, "symmetry": "Ag", "relative_intensity": null, "raman_active": true, "kinetic_energy": "O 100%", "motion": "stretches Mo–O"}]}, "structure": {"cell": {"a": 5.562, "c": 8.019}, "sites": [["Sr", "4d", 0, 0.5, 0.25], ["Zn", "2a", 0, 0, 0], ["Mo", "2b", 0, 0, 0.5], ["O", "4e", 0, 0, 0.2607], ["O", "8h", 0.2189, 0.302, 0]], "relaxed_in": "r²SCAN", "starting_structure": "a measured one from the Crystallography Open Database"}, "ground_state": {"method": "r²SCAN", "program": "dft", "energy_above_hull_meV_per_atom": 3, "magnetic_order": "none"}, "notes_on_the_results": {"notes": ["The Born charges, as means over directions and each element's atoms, are 2.55 for Sr, 3.20 for Zn, 7.50 for Mo and −2.63 for O.", "The lowest vibration at Γ, at 27 cm⁻¹, is too near zero to tell whether the crystal would distort."]}, "run_times": {"this_property": ["r²SCAN DFPT Γ-point phonons, permittivity and Born charges with their ground state (10 atoms, 5×5×5 k-mesh, 5×5×5 k-mesh for the density and further k-points of its own for the field's response): 21 s on 16 vCPUs (AMD EPYC)."]}}